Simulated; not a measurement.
{"material": "Fm-3m ZrC(100) on Fm-3m YP(100)", "family": "joints between two conductors", "design": {"substrate": "YP", "film": "ZrC", "fit": 1}, "method": "One abrupt interface between two stoichiometric slabs in vacuum, at 0 K, with the film strained to the substrate. Indices are on the axes of each space group's standard setting. Each crystal was relaxed beforehand in r²SCAN+rVV10 in VASP. The learned potential PET-MAD ranked its faces and endings, and with D3 chose the arrangement, and but for magnetic metals and some other magnets set the film's thinning and inner displacements and each slab's far face, which DFT holds as they are. r²SCAN+rVV10 in our DFT code (PAW, 480 eV, dipole correction) relaxed up to 6 Å on each side of the interface, and the same atoms of each slab alone, for up to three pairs of endings. The values are those of the pair with the highest work of separation less the cost of its two cuts, which is the potential's less what the bare slabs gain in DFT.", "check_against_measurements": {"summary": "The works were compared with published values for 30 pairs. The 6 pairs of solid elements, whose values rest on estimated surface energies, were 0.27 J/m² off (root mean square), but the 24 of a metal on a carbide, nitride or boride, mostly measured as liquid drops and then raised by 28% (the median by which the solid metals' calculated surface energies exceed their liquids' measured surface tensions), were 1.3 J/m² too high on average, and their differences hardly beat predicting none (1.15 against 1.26 J/m²). The work functions of 41 faces, nearly all of elements, were 0.31 eV off, and 0.11 eV too low on average. Works between other compounds, and the distance, are unchecked. About a fifth of the library was added after this comparison: most of its magnets, ordered alloys and semimetals, every crystal of over 24 atoms, and those with Pr, Nd or a noble gas.", "properties": {"work of separation": {"bar": "missed, with an error in a change of 1.18 J/m², against a bar of 0.45 and 1.44 for predicting no change", "least_change_taken_as_resolved": "1.45 J/m²"}, "contact potential": {"bar": "missed, with an error in a change of 0.41 eV, against a bar of 0.30 and 0.82 for predicting no change", "least_change_taken_as_resolved": "0.45 eV"}}}, "warnings": ["Nothing tests how far the two crystals would react in time, or whether this interface could be grown. Other faces, endings or oxygen contents can give very different values."], "caution": "Some of these results are doubtful; see the notes after them.", "substrate": {"formula": "YP", "space_group": "Fm-3m", "lattice_lengths_A": [5.67, 5.67, 5.67], "face": "(100)", "cells_in_the_ending": 1, "outer_planes_before_relaxing": "YP, YP at 2.8 Å", "on_the_relaxed_bare_face": "each element's outermost atom lies at a depth of 0.0 Å for P and 0.1 Å for Y", "bare_work_function_eV": 4.03}, "film": {"formula": "ZrC", "space_group": "Fm-3m", "lattice_lengths_A": [4.705, 4.705, 4.705], "face": "(100)", "cells_in_the_ending": 1, "outer_planes_before_relaxing": "ZrC, ZrC at 2.4 Å", "on_the_relaxed_bare_face": "each element's outermost atom lies at a depth of 0.0 Å for C and 0.1 Å for Zr", "note": "The lattice lengths are the unstrained crystal's, and the bare levels the strained film's.", "bare_work_function_eV": 4.2}, "fit": "13 cells of ZrC(100) on 9 of YP(100), with [05-1] along [011], in 144.6 Å² and 220 atoms; the film is strained by +0.3% and +0.3% in the plane and +0.1% along its normal", "values": {"work_of_separation_J_per_m2": 1.05, "shortest_distance_across_A": 1.84, "contact_potential_eV": 0.17}, "standard_errors": {"contact_potential_eV": 0.07}, "definitions": {"work_of_separation_J_per_m2": "The energy to part the interface into two relaxed slabs, with the film still strained.", "shortest_distance_across_A": "The shortest distance between an atom of the substrate and one of the film.", "contact_potential_eV": "The film's work function less the substrate's, on the bare faces that join.", "standard_errors": "Rough allowances for tied endings, a field in a slab, charge in r²SCAN's bands or a semimetal's gap on the k-mesh. They aren't statistical, and leave out the method's own error."}, "search": ["the learned potential PET-MAD, with D3's dispersion, relaxed 32 placings, and has a work of separation of 1.26 J/m² for this one", "YP ends, before relaxing and in one cell of its face, in YP, YP at 2.8 Å", "ZrC ends, before relaxing and in one cell of its face, in ZrC, ZrC at 2.4 Å"], "other_endings": [], "bonding": "shortest distance across 1.84 Å (C–P, the film's atom first); contacts within 1.17 times their covalent radii and 0.7 Å of both atoms' shortest: C–P 0.7 per nm² at 1.84 Å, C–Y 2.8 per nm² at 2.67–2.68 Å, Zr–P 8.3 per nm² at 2.96–3.27 Å, Zr–Y 9.0 per nm² at 3.17–3.62 Å", "structure": {"cell_A": [[12.027, 0.0, 0.0], [0.0, 12.027, 0.0], [0.0, 0.0, 38.4]], "symbols": "Y P Y P Y P Y P Y P Y P Y P Y P Y P Y P Y P Y P Y P Y P Y P Y P Y P Y P Y P Y P Y P Y P Y P Y P Y P Y P Y P Y P Y P Y P Y P Y P Y P Y P Y P Y P Y P Y P Y P Y P Y P Y P Y P Y P Y P Zr C Zr C Zr C Zr C Zr C Zr C Zr C Zr C Zr C Zr C Zr C Zr C Zr C Zr C Zr C Zr C Zr C Zr C Zr C Zr C Zr C Zr C Zr C Zr C Zr C Zr C Zr C Zr C Zr C Zr C Zr C Zr C Zr C Zr C Zr C Zr C Zr C Zr C Zr C Zr C Zr C Zr C Zr C Zr C Zr C Zr C Zr C Zr C Zr C Zr C Zr C Zr C Zr C Zr C Zr C Zr C Zr C Zr C Zr C Zr C Zr C Zr C Zr C Zr C Zr C", "substrate_atoms": 90, "positions_from_the_learned_potential_A": [[12.03, 0.0, 7.58], [2.0, 2.01, 7.46], [2.0, 2.01, 10.31], [12.02, 0.0, 10.34], [0.0, 0.0, 13.16], [2.0, 2.0, 13.16], [2.03, 2.03, 15.96], [0.0, 12.03, 15.94], [0.01, 12.02, 18.61], [1.97, 2.0, 18.74], [12.03, 4.01, 7.58], [2.0, 6.02, 7.46], [2.0, 6.02, 10.31], [12.02, 4.01, 10.34], [-0.0, 4.01, 13.16], [2.0, 6.01, 13.16], [2.03, 6.02, 16.02], [0.0, 4.02, 15.97], [0.07, 3.97, 18.72], [2.0, 6.03, 18.87], [12.03, 8.02, 7.58], [2.0, 10.03, 7.46], [2.0, 10.02, 10.31], [12.02, 8.02, 10.34], [-0.0, 8.02, 13.16], [2.0, 10.02, 13.16], [2.03, 10.0, 15.96], [12.02, 8.01, 15.97], [11.97, 8.05, 18.73], [2.01, 10.05, 18.74], [4.01, 0.0, 7.58], [6.01, 2.01, 7.46], [6.01, 2.01, 10.31], [4.01, 0.0, 10.34], [4.01, -0.0, 13.16], [6.01, 2.0, 13.16], [6.01, 2.03, 16.02], [4.02, 12.02, 15.97], [3.98, 11.96, 18.71], [6.0, 1.99, 18.87], [4.01, 4.01, 7.58], [6.01, 6.02, 7.46], [6.01, 6.02, 10.31], [4.01, 4.01, 10.34], [4.01, 4.01, 13.16], [6.01, 6.01, 13.16], [6.02, 6.01, 15.89], [4.03, 4.04, 16.04], [3.99, 3.8, 18.9], [6.02, 6.01, 19.84], [4.01, 8.02, 7.58], [6.01, 10.03, 7.46], [6.01, 10.02, 10.31], [4.01, 8.02, 10.34], [4.01, 8.02, 13.16], [6.01, 10.02, 13.16], [6.03, 10.0, 16.02], [4.04, 7.99, 16.04], [3.81, 8.03, 18.91], [6.04, 10.03, 18.87], [8.02, 0.0, 7.58], [10.02, 2.01, 7.46], [10.02, 2.01, 10.31], [8.01, 0.0, 10.34], [8.02, -0.0, 13.16], [10.02, 2.0, 13.16], [10.0, 2.02, 15.96], [8.01, 0.0, 15.97], [8.06, 0.07, 18.72], [10.03, 1.97, 18.74], [8.02, 4.01, 7.58], [10.02, 6.02, 7.46], [10.02, 6.02, 10.31], [8.01, 4.01, 10.34], [8.02, 4.01, 13.16], [10.02, 6.01, 13.16], [10.0, 6.0, 16.02], [7.99, 4.03, 16.04], [8.23, 3.98, 18.91], [10.04, 5.99, 18.87], [8.02, 8.02, 7.58], [10.02, 10.03, 7.46], [10.02, 10.02, 10.31], [8.01, 8.02, 10.34], [8.02, 8.02, 13.16], [10.02, 10.02, 13.16], [10.01, 9.99, 15.96], [8.0, 7.99, 16.04], [8.04, 8.22, 18.91], [10.06, 10.02, 18.74], [11.11, 4.61, 30.86], [10.65, 6.92, 30.94], [10.65, 6.93, 28.57], [11.11, 4.61, 28.61], [11.11, 4.61, 26.26], [10.65, 6.92, 26.26], [10.65, 6.95, 23.93], [11.09, 4.61, 23.9], [11.1, 4.63, 21.69], [10.72, 7.0, 21.61], [3.71, 5.54, 30.86], [3.25, 7.85, 30.94], [3.24, 7.85, 28.57], [3.71, 5.54, 28.61], [3.71, 5.54, 26.26], [3.25, 7.85, 26.26], [3.26, 7.87, 23.91], [3.7, 5.55, 23.86], [3.64, 5.57, 21.62], [3.33, 7.9, 21.48], [0.93, 7.39, 30.86], [0.47, 9.7, 30.94], [0.47, 9.7, 28.57], [0.93, 7.39, 28.61], [0.93, 7.39, 26.26], [0.47, 9.7, 26.26], [0.48, 9.69, 23.94], [0.95, 7.39, 23.9], [0.94, 7.37, 21.69], [0.44, 9.68, 21.59], [8.33, 6.46, 30.86], [7.87, 8.77, 30.94], [7.87, 8.78, 28.57], [8.33, 6.46, 28.61], [8.33, 6.46, 26.26], [7.87, 8.78, 26.26], [7.89, 8.76, 23.91], [8.34, 6.45, 23.86], [8.39, 6.43, 21.62], [7.91, 8.7, 21.48], [5.56, 8.31, 30.86], [5.1, 10.63, 30.94], [5.09, 10.63, 28.57], [5.56, 8.31, 28.61], [5.56, 8.31, 26.26], [5.1, 10.63, 26.26], [5.07, 10.63, 23.93], [5.57, 8.32, 23.86], [5.59, 8.38, 21.62], [5.03, 10.7, 21.61], [2.78, 10.16, 30.86], [2.32, 0.45, 30.94], [2.32, 0.45, 28.57], [2.78, 10.16, 28.61], [2.78, 10.16, 26.26], [2.32, 0.45, 26.26], [2.34, 0.46, 23.94], [2.77, 10.16, 23.9], [2.74, 10.2, 21.59], [2.34, 0.42, 21.59], [0.0, 12.01, 30.86], [11.57, 2.3, 30.94], [11.57, 2.3, 28.57], [0.01, 12.01, 28.61], [0.01, 12.01, 26.26], [11.57, 2.3, 26.26], [11.56, 2.32, 23.94], [0.01, 12.01, 23.92], [0.01, 12.02, 21.78], [11.6, 2.33, 21.59], [10.18, 9.24, 30.86], [9.72, 11.55, 30.94], [9.72, 11.55, 28.57], [10.18, 9.24, 28.61], [10.18, 9.24, 26.26], [9.72, 11.55, 26.26], [9.7, 11.55, 23.94], [10.18, 9.25, 23.9], [10.21, 9.28, 21.59], [9.7, 11.58, 21.59], [7.41, 11.09, 30.86], [6.95, 1.37, 30.94], [6.95, 1.38, 28.57], [7.41, 11.09, 28.61], [7.41, 11.09, 26.26], [6.95, 1.37, 26.26], [6.96, 1.38, 23.93], [7.4, 11.07, 23.9], [7.39, 11.08, 21.69], [7.01, 1.3, 21.61], [4.63, 0.91, 30.86], [4.17, 3.22, 30.94], [4.17, 3.23, 28.57], [4.63, 0.91, 28.61], [4.63, 0.91, 26.26], [4.17, 3.22, 26.26], [4.15, 3.25, 23.91], [4.63, 0.93, 23.9], [4.65, 0.92, 21.69], [4.13, 3.31, 21.48], [1.85, 2.76, 30.86], [1.4, 5.07, 30.94], [1.39, 5.08, 28.57], [1.86, 2.76, 28.61], [1.86, 2.76, 26.26], [1.4, 5.07, 26.26], [1.39, 5.06, 23.93], [1.86, 2.76, 23.9], [1.82, 2.72, 21.59], [1.32, 5.01, 21.61], [9.26, 1.84, 30.86], [8.8, 4.15, 30.94], [8.8, 4.15, 28.57], [9.26, 1.84, 28.61], [9.26, 1.84, 26.26], [8.8, 4.15, 26.26], [8.78, 4.13, 23.91], [9.26, 1.85, 23.9], [9.3, 1.81, 21.59], [8.71, 4.11, 21.48], [6.48, 3.69, 30.86], [6.02, 6.0, 30.94], [6.02, 6.0, 28.57], [6.48, 3.69, 28.61], [6.48, 3.69, 26.26], [6.02, 6.0, 26.26], [6.02, 6.0, 23.89], [6.47, 3.68, 23.86], [6.45, 3.63, 21.62], [6.02, 6.0, 21.65]], "relaxed_positions_A": [[12.03, 0.0, 7.58], [2.0, 2.01, 7.46], [2.0, 2.01, 10.31], [12.02, 0.0, 10.34], [0.0, 0.0, 13.16], [2.0, 2.0, 13.16], [2.02, 2.02, 15.96], [0.0, 12.03, 15.97], [0.0, 12.02, 18.67], [1.98, 2.01, 18.76], [12.03, 4.01, 7.58], [2.0, 6.02, 7.46], [2.0, 6.02, 10.31], [12.02, 4.01, 10.34], [0.0, 4.01, 13.16], [2.0, 6.01, 13.16], [2.03, 6.01, 16.0], [0.01, 4.02, 15.97], [0.07, 3.97, 18.7], [1.98, 6.05, 18.91], [12.03, 8.02, 7.58], [2.0, 10.03, 7.46], [2.0, 10.02, 10.31], [12.02, 8.02, 10.34], [0.0, 8.02, 13.16], [2.0, 10.02, 13.16], [2.02, 10.01, 15.96], [12.02, 8.01, 15.97], [11.96, 8.05, 18.71], [2.02, 10.05, 18.76], [4.01, 0.0, 7.58], [6.01, 2.01, 7.46], [6.01, 2.01, 10.31], [4.01, 0.0, 10.34], [4.01, 0.0, 13.16], [6.01, 2.0, 13.16], [6.01, 2.03, 16.0], [4.02, 12.02, 15.97], [3.97, 11.96, 18.7], [5.97, 1.98, 18.91], [4.01, 4.01, 7.58], [6.01, 6.02, 7.46], [6.01, 6.02, 10.31], [4.01, 4.01, 10.34], [4.01, 4.01, 13.16], [6.01, 6.01, 13.16], [6.02, 6.01, 15.86], [4.04, 4.04, 16.04], [3.99, 3.8, 18.9], [6.02, 6.01, 19.87], [4.01, 8.02, 7.58], [6.01, 10.03, 7.46], [6.01, 10.02, 10.31], [4.01, 8.02, 10.34], [4.01, 8.02, 13.16], [6.01, 10.02, 13.16], [6.02, 9.99, 16.0], [4.05, 7.99, 16.04], [3.81, 8.03, 18.9], [6.06, 10.04, 18.91], [8.02, 0.0, 7.58], [10.02, 2.01, 7.46], [10.02, 2.01, 10.31], [8.01, 0.0, 10.34], [8.02, 0.0, 13.16], [10.02, 2.0, 13.16], [10.01, 2.02, 15.96], [8.01, 0.0, 15.97], [8.06, 0.06, 18.7], [10.02, 1.97, 18.76], [8.02, 4.01, 7.58], [10.02, 6.02, 7.46], [10.02, 6.02, 10.31], [8.01, 4.01, 10.34], [8.02, 4.01, 13.16], [10.02, 6.01, 13.16], [10.0, 6.01, 16.0], [7.98, 4.04, 16.04], [8.23, 3.99, 18.9], [10.05, 5.97, 18.91], [8.02, 8.02, 7.58], [10.02, 10.03, 7.46], [10.02, 10.02, 10.31], [8.01, 8.02, 10.34], [8.02, 8.02, 13.16], [10.02, 10.02, 13.16], [10.01, 10.01, 15.96], [7.99, 7.98, 16.04], [8.04, 8.22, 18.9], [10.05, 10.01, 18.76], [11.1, 4.62, 30.91], [10.64, 6.93, 30.98], [10.64, 6.93, 28.62], [11.1, 4.62, 28.66], [11.11, 4.62, 26.3], [10.64, 6.93, 26.3], [10.64, 6.94, 23.97], [11.08, 4.61, 23.93], [11.09, 4.65, 21.71], [10.73, 6.99, 21.66], [3.7, 5.54, 30.91], [3.24, 7.85, 30.98], [3.24, 7.86, 28.62], [3.7, 5.54, 28.66], [3.71, 5.54, 26.3], [3.24, 7.85, 26.3], [3.25, 7.87, 23.95], [3.69, 5.55, 23.91], [3.67, 5.57, 21.65], [3.33, 7.89, 21.53], [0.93, 7.39, 30.91], [0.47, 9.7, 30.98], [0.47, 9.71, 28.62], [0.93, 7.39, 28.66], [0.93, 7.39, 26.3], [0.47, 9.7, 26.3], [0.48, 9.69, 23.98], [0.95, 7.39, 23.93], [0.95, 7.36, 21.71], [0.44, 9.7, 21.64], [8.33, 6.47, 30.91], [7.87, 8.78, 30.98], [7.87, 8.78, 28.62], [8.33, 6.47, 28.66], [8.33, 6.47, 26.3], [7.87, 8.78, 26.3], [7.89, 8.77, 23.95], [8.34, 6.46, 23.91], [8.37, 6.44, 21.65], [7.91, 8.7, 21.53], [5.55, 8.32, 30.91], [5.09, 10.63, 30.98], [5.09, 10.63, 28.62], [5.55, 8.32, 28.66], [5.56, 8.32, 26.3], [5.09, 10.63, 26.3], [5.08, 10.62, 23.97], [5.56, 8.33, 23.91], [5.58, 8.35, 21.65], [5.03, 10.72, 21.66], [2.78, 10.17, 30.91], [2.32, 0.45, 30.98], [2.32, 0.45, 28.62], [2.78, 10.17, 28.66], [2.78, 10.17, 26.3], [2.32, 0.45, 26.3], [2.33, 0.46, 23.98], [2.78, 10.15, 23.94], [2.74, 10.21, 21.62], [2.32, 0.42, 21.64], [0.0, 12.02, 30.91], [11.57, 2.3, 30.98], [11.57, 2.3, 28.62], [0.0, 12.02, 28.66], [0.01, 12.02, 26.3], [11.57, 2.3, 26.3], [11.56, 2.32, 23.98], [0.01, 12.02, 23.96], [0.01, 12.02, 21.84], [11.6, 2.31, 21.64], [10.18, 9.24, 30.91], [9.72, 11.55, 30.98], [9.72, 11.56, 28.62], [10.18, 9.24, 28.66], [10.18, 9.24, 26.3], [9.72, 11.55, 26.3], [9.7, 11.54, 23.98], [10.17, 9.25, 23.94], [10.22, 9.28, 21.62], [9.71, 11.59, 21.64], [7.4, 11.09, 30.91], [6.94, 1.38, 30.98], [6.94, 1.38, 28.62], [7.4, 11.09, 28.66], [7.41, 11.09, 26.3], [6.94, 1.38, 26.3], [6.96, 1.39, 23.97], [7.41, 11.07, 23.93], [7.38, 11.08, 21.71], [7.01, 1.29, 21.66], [4.63, 0.92, 30.91], [4.17, 3.23, 30.98], [4.17, 3.23, 28.62], [4.63, 0.92, 28.66], [4.63, 0.92, 26.3], [4.17, 3.23, 26.3], [4.15, 3.23, 23.95], [4.63, 0.94, 23.93], [4.66, 0.93, 21.71], [4.13, 3.31, 21.53], [1.85, 2.77, 30.91], [1.39, 5.08, 30.98], [1.39, 5.08, 28.62], [1.85, 2.77, 28.66], [1.86, 2.77, 26.3], [1.39, 5.08, 26.3], [1.4, 5.07, 23.97], [1.87, 2.76, 23.94], [1.82, 2.73, 21.62], [1.31, 5.02, 21.66], [9.25, 1.84, 30.91], [8.79, 4.15, 30.98], [8.79, 4.16, 28.62], [9.25, 1.84, 28.66], [9.26, 1.84, 26.3], [8.79, 4.15, 26.3], [8.79, 4.13, 23.95], [9.26, 1.85, 23.94], [9.3, 1.8, 21.62], [8.71, 4.11, 21.53], [6.48, 3.69, 30.91], [6.02, 6.0, 30.98], [6.02, 6.01, 28.62], [6.48, 3.69, 28.66], [6.48, 3.69, 26.3], [6.02, 6.0, 26.3], [6.02, 6.0, 23.93], [6.48, 3.68, 23.91], [6.46, 3.65, 21.65], [6.02, 6.0, 21.71]], "largest_force_eV_per_A": 0.02}, "notes_on_the_results": {"warnings": ["YP has few states at its Fermi level, which its faces, strain or doping can therefore move, and it's calculated without spin–orbit coupling. On this k-mesh its slab shows a gap of 0.15 eV, within which that level is unsure, and the standard errors allow half of it."]}, "run_times": ["structure search with the learned potential PET-MAD and D3 (220 atoms): 187 s on 16 vCPUs (AMD EPYC).", "r²SCAN+rVV10 relaxation of a slab in our DFT code, 3 runs (90 to 220 atoms): 39 to 627 s each on 16 vCPUs (AMD EPYC).", "r²SCAN+rVV10 single point of a slab in our DFT code (220 atoms): 300 s on 60 vCPUs (AMD EPYC).", "r²SCAN+rVV10 single point of a slab in our DFT code, 2 runs (90 to 130 atoms): 64 to 75 s each on 16 vCPUs (AMD EPYC, Intel Xeon)."]}